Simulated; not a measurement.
{"formula": "Na4MgNp3N8", "space_group": "R-3m", "property": "relaxed structure and formation energy", "method": {"name": "r²SCAN", "program": "dft", "known_error": "On compounds of Pa to Cm in our tests, with or without rVV10, it missed over 50 measured formation enthalpies by 0.07 to 0.08 eV per atom and 147 volumes by 2.2% on average. Its competing phases and elements may have used any of our builds."}, "notes": ["A learned potential took the relaxation's first steps, and DFT finished it. No distortion of lower symmetry was looked for, except any that an order of spins or orbitals brings, so the crystal may be unstable against one.", "The values with spin–orbit coupling rest on a further run, with no atom moved and the spins started along c. All the others leave it out. With Pa to Cm we haven't tested the coupling's effect on the formation energy against measurement, and it can differ much between functionals and between programs.", "In our tests the cohesive energies of Th to Cm missed by up to 1 eV per atom.", "A label such as Na1 counts that element's sites, in the structure's order.", "The formation energy is relative to bcc Na, hcp Mg, α-Np and N₂ molecules.", "Our list of phases has no other structure of this formula, so none was compared.", "A partly filled 5f shell has several states in r²SCAN, and a calculation can end in one that is up to 0.1 eV per atom above the lowest, with another gap and another ranking of the magnetic orders.", "The moments on neptunium are the spins alone, without the orbital moment, which opposes the spin and is usually as large or larger. The real moments on neptunium, and their order, may be quite different, or they may vanish.", "Neptunium has no stable isotope, so this crystal is radioactive.", "With spin–orbit coupling a gap in r²SCAN is usually too narrow, so it needn't be nearer the real one than the gap without.", "r²SCAN can choose the wrong magnetic order, or give one to a crystal that really has none."], "caution": "Some of these results are doubtful; see the notes after them.", "structure": {"cell": {"a": 6.779, "c": 16.707}, "sites": [["Na", "3a", 0, 0, 0], ["Na", "9e", 0.5, 0, 0], ["Mg", "3b", 0, 0, 0.5], ["Np", "9d", 0.5, 0, 0.5], ["N", "6c", 0, 0, 0.2304], ["N", "18h", 0.1543, 0.8457, 0.1055]], "relaxed_in": "r²SCAN", "before_relaxation": {"source": "a calculated one from the Alexandria database", "space_group": "R-3m", "cell": {"a": 6.807, "c": 16.879}, "sites": [["Na", "3a", 0, 0, 0], ["Na", "9e", 0.5, 0, 0], ["Mg", "3b", 0, 0, 0.5], ["Np", "9d", 0.5, 0, 0.5], ["N", "6c", 0, 0, 0.229], ["N", "18h", 0.1541, 0.8459, 0.1057]]}}, "values": {"formation_energy_eV_per_atom": -0.973, "energy_above_hull_meV_per_atom": 24, "cohesive_energy_eV_per_atom": 4.56, "band_gap_eV": 1.02, "density_g_per_cm3": 7.04, "volume_Å3_per_atom": 13.85, "magnetic_order": "ferrimagnetic", "kind_of_order_is_decided_in_this_method": false, "net_moment_μB_per_formula_unit": 1.0, "formation_energy_with_spin_orbit_eV_per_atom": -1.021, "band_gap_with_spin_orbit_eV": 0.75, "dimensions_of_bonding": 3, "is_polar": false, "nearest_neighbours_Å": {"Np–N": 2.15, "Mg–N": 2.34, "Na–N": 2.53}, "neighbours": {"Na1": "6 N at 2.53 Å [NaN₆ octahedron, angles 77 to 103°]", "Na2": "6 N (2 at 2.61 and 4 at 2.69 Å) [NaN₆ octahedron, angles 80 to 100°]", "Mg": "6 N at 2.34 Å [MgN₆ octahedron, angles 78 to 102°]", "Np": "6 N (4 at 2.15 and 2 at 2.23 Å), 2 Mg at 3.39 Å, 4 Np at 3.39 Å and 6 Na at 3.40 Å [NpN₆ octahedron, angles 78 to 102°]", "N1": "3 Np at 2.23 Å and 3 Na at 2.61 Å", "N2": "2 Np at 2.15 Å, 1 Mg at 2.34 Å and 3 Na (1 at 2.53 and 2 at 2.69 Å)"}, "shortest_distances_of_other_pairs_Å": {"Na–Na": 3.39, "Na–Mg": 3.4}, "lowest_mixture_of_other_formulas": [{"formula": "NaNpN2", "space_group": "C2/m", "share_of_atoms": 0.667, "formation_energy_eV_per_atom": -1.157, "structure_is_from": "OQMD"}, {"formula": "Mg3NpN4", "space_group": "I4/mmm", "share_of_atoms": 0.167, "formation_energy_eV_per_atom": -1.246, "structure_is_by_analogy": true}, {"formula": "NaN2", "space_group": "P4/mmm", "share_of_atoms": 0.125, "formation_energy_eV_per_atom": -0.142, "structure_is_from": "OQMD"}, {"formula": "Na", "share_of_atoms": 0.042}], "energy_above_that_mixture_meV_per_atom": 24}, "notes_on_the_results": {"notes": ["The hull is built from a list of measured and predicted phases of these elements, in the same method. Most of those were relaxed by a learned potential and then loosely by DFT, which in a few left the potential's cell as it was. Where a further search of such a phase's structure and magnetic order ended lower and lowers the hull, that result counts.", "Through its 6 N, Na1 shares edges with 6 Na and 6 Np, and corners with 6 Mg. Through its 6 N, Na2 shares edges with 6 Na, 2 Mg and 4 Np, and corners with 6 Np. Through its 6 N, Mg shares edges with 6 Na and 6 Np, and corners with 6 Na. Through its 6 N, Np shares edges with 6 Na, 2 Mg and 4 Np, and corners with 6 Na.", "The relaxed crystal is itself among the listed phases, one from Alexandria.", "The magnetic order is undecided, since the lowest states are too close to rank with confidence.", "Whether the band gap is direct is left open, since the calculated cell is nearly 4 copies of a smaller one, whose bands it folds together. r²SCAN puts the filled 5f levels of neptunium too high and the empty ones too low, so the real gap may be much wider than r²SCAN's."]}, "run_times": {"relaxation_and_ground_state": ["The learned potential PET-OMat, first guess at the structure, which DFT may not use (16 atoms): 8 s on 4 vCPUs (AMD EPYC).", "r²SCAN single point, 5 runs (16 atoms): from 18 s (108 k-points, light settings) to 61 s (128 k-points, spin-polarised, light settings) on 4 vCPUs (Intel Xeon), summing to 3.6 min.", "r²SCAN single point, 16 runs (spin-polarised): from 13 s (16 atoms, 108 k-points, light settings) to 2.4 min (32 atoms, 108 k-points) on 16 vCPUs, summing to 18 min.", "r²SCAN relaxation (16 atoms, 108 k-points, spin-polarised, 6 steps): 75 s on 16 vCPUs (Intel Xeon).", "r²SCAN single point with band energies, 2 runs (16 atoms, 6×6×6 k-mesh, spin-polarised): 53 s (bands at 28 k-points) and 79 s (bands at 68 k-points) on 16 vCPUs (Intel Xeon).", "r²SCAN single point with band energies (16 atoms, 3×3×3 k-mesh, bands at 16 k-points, spin-polarised): 57 s on 4 vCPUs (Intel Xeon).", "r²SCAN+SOC single point with band energies, 2 runs (16 atoms, 3×3×3 k-mesh): 1.7 min (bands at 16 k-points) and 4.9 min (with a search for the band edges over many further k-points) on 16 vCPUs (Intel Xeon).", "Together these used 7.7 vCPU-hours."]}}